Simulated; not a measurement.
{"formula": "ScRuPdIn", "space_group": "F-43m", "property": "Mössbauer parameters", "of": {"nucleus": "99Ru"}, "method": {"name": "r²SCAN", "program": "dft", "known_error": "In our tests its isomer shifts missed 11 measured ones by 0.06 mm/s on average, of a range of 1.9."}, "notes": ["The parameters are for atoms at rest. Velocities are for the γ ray of 89.4 keV.", "The isomer shift is against Ru metal, from the density at the nucleus by a straight line that is fitted to the measured shifts of 11 sites. Four of those are complex ions, which we calculated in salts of our own choice."], "values": {"sites": {"Ru": {"isomer_shift_mm_per_s": -0.58, "quadrupole_coupling_mm_per_s": 0}}}, "structure": {"cell": {"a": 6.443}, "sites": [["Sc", "4a", 0, 0, 0], ["Ru", "4c", 0.25, 0.25, 0.25], ["Pd", "4d", 0.75, 0.75, 0.75], ["In", "4b", 0.5, 0.5, 0.5]], "relaxed_in": "r²SCAN", "starting_structure": "a calculated one from the Alexandria database"}, "ground_state": {"method": "r²SCAN", "program": "dft", "energy_above_hull_meV_per_atom": 0, "magnetic_order": "none"}, "notes_on_the_results": {"notes": ["By Löwdin's projections, Ru's d orbitals hold 7.67 electrons. These counts move charge from anions to cations, so they compare only between sites with like neighbours, and to about 0.03 electron."]}, "run_times": {"this_property": ["r²SCAN single point with electric field gradients, 2 runs (4 atoms): 18 s (18×18×18 k-mesh) and 32 s (25×25×25 k-mesh) on 4 vCPUs (AMD EPYC).", "r²SCAN single point (4 atoms, 15×15×15 k-mesh): 15 s on 4 vCPUs (AMD EPYC).", "Together these used 4.3 vCPU-minutes."]}}